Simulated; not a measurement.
{"formula": "Co2Pd2Pt", "space_group": "Immm", "property": "plasma frequency and Fermi velocity", "method": {"name": "r²SCAN", "program": "The DFT code and BoltzTraP2 26.3.1", "known_error": "In our tests on 28 metals, its plasma frequencies missed the measured ones by 13% in the median and were mostly too high, most of all in the magnets Fe and FeSn, at 1.7 and 2.6 times the measured."}, "notes": ["BoltzTraP2 interpolated the bands from 1296 irreducible k-points. The sums over the Fermi surface are at 300 K, without spin–orbit coupling. The plasma frequency is Drude's, unscreened. All electrons are taken to have one mean free path λ, which isn't calculated. Correlations that make electrons heavier are left out.", "These are the figures of the magnetic order that is given, and can change much with that order.", "The remaining notes are on the crystal's structure and ground state.", "r²SCAN puts the magnetic metals Cr, Fe and Co too low in energy beside many of their compounds, so one that has been made can seem unstable, most of all where that element is among its competing phases.", "r²SCAN can give a metal moments that are too large, or that the real one lacks, and can choose the wrong order."], "values": {"plasma_frequency_eV": 5.71, "rms_fermi_velocity_1e5_m_per_s": 5.11, "resistivity_times_mean_free_path_1e-16_ohm_m2": 9.53, "lowest_plasma_frequency_eV": 4.98, "highest_plasma_frequency_eV": 6.75, "resistivity_times_mean_free_path_along_best_axis_1e-16_ohm_m2": 6.65, "resistivity_times_mean_free_path_along_worst_axis_1e-16_ohm_m2": 12.2, "spin_polarisation_of_current_percent": 32}, "structure": {"cell": {"a": 2.691, "b": 3.756, "c": 13.517}, "sites": [["Co", "4i", 0, 0, 0.4035], ["Pd", "4i", 0, 0, 0.1965], ["Pt", "2a", 0, 0, 0]], "relaxed_in": "r²SCAN", "starting_structure": "a calculated one from the Alexandria database"}, "ground_state": {"method": "r²SCAN", "program": "dft", "energy_above_hull_meV_per_atom": 38, "magnetic_order": "ferromagnetic"}, "notes_on_the_results": {"notes": ["The plasma frequency is 6.75 eV along a, 5.25 along b and 4.98 along c, with a root mean square of 5.71.", "The resistivity times λ is 6.65 × 10⁻¹⁶ Ω m² along a, 12.1 along c and 12.2 along b, with a harmonic mean of 9.53.", "The mean plasma frequency is 4.64 eV for the majority spin and 3.33 eV for the minority spin, which add in squares. In these sums the two spins have 0.12 and 0.53 states per eV and atom, with root-mean-square velocities of 9.72 and 3.30 × 10⁵ m/s. With one relaxation time, the current's spin polarisation is 32%, in favour of the majority spin."]}, "run_times": {"this_property": ["r²SCAN single point with band energies, 6 runs (5 atoms, 1,280 k-points, spin-polarised): from 13 s (bands at 320 k-points) to 25 s (bands at 507 k-points) on 16 vCPUs (AMD EPYC), summing to 1.8 min.", "BoltzTraP2, band interpolation and Boltzmann transport, 3 runs (5 atoms, 15 bands): from 33 s (507 irreducible k-points) to 40 s (197 irreducible k-points) on 4 vCPUs (AMD EPYC), summing to 1.8 min.", "Together these used 35 vCPU-minutes."]}}